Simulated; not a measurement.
{"formula": "HgCdS2", "space_group": "R3m", "property": "effective masses", "method": {"name": "r²SCAN+rVV10 without spin–orbit coupling or phonons, as the bare bands' conductivity masses, averaged over each edge's carriers at 300 K", "program": "The DFT code and BoltzTraP2 26.3.1"}, "notes": ["A carrier's mass is the harmonic mean over directions.", "The distance to the next band is the least at one k-point, among the states within 0.1 eV of the edge.", "Spin–orbit coupling on its heavy atoms can change the masses markedly.", "Spin–orbit coupling splits a degenerate valence top, and can make the holes' density-of-states mass lighter."], "caution": "Some of these results are doubtful; see the notes after them.", "structure": {"cell": {"a": 4.156, "c": 20.303}, "sites": [["Hg", "3a", 0, 0, 0], ["Cd", "3a", 0, 0, 0.4991], ["S", "3a", 0, 0, 0.1258], ["S", "3a", 0, 0, 0.624]], "relaxed_in": "r²SCAN+rVV10", "starting_structure": "a calculated one from the Alexandria database"}, "values": {"electron_mass_mₑ": 0.078, "electron_masses_by_direction_mₑ": {"in the ab plane": 0.074, "along c": 0.086}, "electron_density_of_states_mass_mₑ": 0.07, "effective_density_of_conduction_states_at_300_K_per_cm3": 4.6e+17, "conduction_bottom_at": "Γ", "distance_to_the_next_conduction_band_eV": 2.1, "hole_mass_mₑ": 0.76, "hole_masses_by_direction_mₑ": {"in the ab plane": 0.62, "along c": 1.4}, "hole_density_of_states_mass_mₑ": 1.6, "effective_density_of_valence_states_at_300_K_per_cm3": 5e+19, "valence_top_at": "Γ", "distance_to_the_next_valence_band_eV": 0.0}, "ground_state": {"method": "r²SCAN+rVV10", "program": "dft", "energy_above_hull_meV_per_atom": 25, "magnetic_order": "none"}, "notes_on_the_results": {"notes": ["Two bands meet at the valence top.", "The gap of these bands, 0.49 eV, is well under HSE06's with spin–orbit coupling, 1.10, so a light band's mass is probably too light.", "The remaining notes are on the crystal's structure and ground state.", "In r²SCAN+rVV10, a gap as narrow as this crystal's is often half the real one, or less."], "on_the_method": {"known_error": "These bands' gap is far from HSE06's, which our tests don't cover, and a light band's mass can then be off by a factor of two or more."}}, "run_times": {"this_property": ["r²SCAN+rVV10 single point with band energies, 6 runs (4 atoms, 256 k-points): from 10 s (bands at 58 k-points) to 16 s (bands at 254 k-points) on 4 vCPUs (AMD EPYC), summing to 80 s.", "BoltzTraP2, band interpolation and Boltzmann transport (4 atoms, 4 bands, 695 irreducible k-points): 42 s on 4 vCPUs (Intel Xeon).", "Together these used 8.1 vCPU-minutes."]}}